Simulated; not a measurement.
{"formula": "AgAsSe2", "space_group": "R-3m", "property": "relaxed structure and ground state", "method": {"name": "r²SCAN", "program": "dft", "in_general": "The crystal is relaxed with density functional theory in a plane-wave PAW code, using r²SCAN, a meta-GGA functional, with spin. DFT starts from a learned potential's guess (PET-MAD or PET-OMat) where that lies near the starting structure, and from the starting structure too where the guess goes far. A few collinear magnetic orders are tried wherever a moment survives, and the relaxation keeps the starting symmetry unless such an order lowers it. All this is at 0 K, for perfectly ordered crystals, without zero-point energy, spin–orbit coupling, a Hubbard U or long-range dispersion forces."}, "structure": {"cell": {"a": 3.892, "c": 19.619}, "sites": [["Ag", "3a", 0, 0, 0], ["As", "3b", 0, 0, 0.5], ["Se", "6c", 0, 0, 0.2454]], "relaxed_in": "r²SCAN", "starting_structure": "a measured one from the Crystallography Open Database", "before_relaxation": {"space_group": "R-3m", "cell": {"a": 3.915, "c": 20.376}, "sites": [["Ag", "3a", 0, 0, 0], ["As", "3b", 0, 0, 0.5], ["Se", "6c", 0, 0, 0.24]]}}, "values": {"volume_Å3_per_atom": 21.45, "density_g_per_cm3": 6.59, "formation_energy_eV_per_atom": -0.082, "cohesive_energy_eV_per_atom": 2.78, "band_gap_eV": 0.11, "least_direct_gap_eV": 0.94, "magnetic_order": "none"}, "measured": ["Measured at an unlisted temperature: a = 3.915 Å and c = 20.376 Å (Izvestiya Vysshikh Uchebnykh Zavedenii, Khimiya i Khimicheskaya Tekhnologiya 28, 7, 1985; COD 1509200). The relaxed volume is 4.8% smaller. In the measured cell, the relaxed fractional coordinates put every atom within 0.11 Å of its measured place."], "notes_on_the_results": {"notes": ["Relaxed AgAsSe₂: space group R-3m, 4 atoms in the primitive cell, 21.45 Å³ per atom, 6.59 g/cm³", "Neighbours: Ag has 6 Se at 2.83 Å [AgSe₆ octahedron, angles 87 to 93°]. As has 6 Se at 2.73 Å [AsSe₆ octahedron]. Se has 3 As at 2.73 Å and 3 Ag at 2.83 Å. The shortest Ag–Ag distance is 3.89 Å.", "Formation energy: −0.082 eV per atom, from fcc Ag (space group Fm-3m), black As (space group Cmce, not its usual form) and trigonal Se (space group P3_121).", "Magnetism: no moments survive from a start with parallel spins.", "Band gap (r²SCAN): 0.11 eV, indirect, from a point near k = (0.21, 0.21, 0) to a point near k = (0, 0.18, 0.35). The least direct gap is 0.94 eV, at a point near k = (0, 0.18, 0.19). Here k is in the reciprocal axes of the conventional cell."]}, "run_times": {"this_calculation": ["r²SCAN single point, 5 runs (4 atoms): from 3 s (500 k-points) to 8 s (108 k-points, spin-polarised) on 4 vCPUs, summing to 26 s.", "r²SCAN relaxation (4 atoms, 256 k-points, 5 steps): 17 s on 4 vCPUs (Intel Xeon).", "r²SCAN single point with band energies, 4 runs (4 atoms, 256 k-points): from 4 s (bands at 11 k-points) to 12 s (bands at 76 k-points) on 4 vCPUs (Intel Xeon), summing to 29 s.", "Together these used 4.8 vCPU-minutes."]}}